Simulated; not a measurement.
{"formula": "Na2CdSi2O6", "space_group": "Pmn2_1", "property": "effective masses", "method": {"name": "r²SCAN without spin–orbit coupling or phonons, as the bare bands' conductivity masses, averaged over each edge's carriers at 300 K", "program": "The DFT code and BoltzTraP2 26.3.1", "known_error": "We have no test on bands as narrow as its holes', whose masses depend strongly on the functional, and whose real carriers often hop as small polarons, while in our tests the electrons' masses of 12 semiconductors were 8% off HSE06's."}, "notes": ["A carrier's mass is the harmonic mean over directions.", "The distance to the next band is the least at one k-point, among the states within 0.1 eV of the edge.", "Coordinates of k are in the reciprocal axes of the conventional cell.", "The remaining notes are on the crystal's structure and ground state.", "The gap in r²SCAN is typically 20 to 30% too narrow, by our tests."], "values": {"electron_mass_mₑ": 0.47, "electron_masses_by_direction_mₑ": {"along c": 0.47, "along a": 0.47, "along b": 0.48}, "electron_density_of_states_mass_mₑ": 0.47, "effective_density_of_conduction_states_at_300_K_per_cm3": 8e+18, "conduction_bottom_at": "Γ", "distance_to_the_next_conduction_band_eV": 1.18, "hole_mass_mₑ": 5.1, "hole_masses_by_direction_mₑ": {"along a": 2.2, "along c": 9.3, "along b": 31}, "hole_density_of_states_mass_mₑ": 6.4, "effective_density_of_valence_states_at_300_K_per_cm3": 4.1e+20, "valence_top_at": "zone-boundary point k = (0, 0.5, 0)", "distance_to_the_next_valence_band_eV": 0.0}, "structure": {"cell": {"a": 10.415, "b": 7.453, "c": 10.492}, "sites": [["Na", "2a", 0, 0.0078, 0], ["Na", "2a", 0, 0.2244, 0.2345], ["Na", "4b", 0.2251, 0.7849, 0.9945], ["Na", "4b", 0.2414, 0.7283, 0.5176], ["Cd", "2a", 0, 0.2339, 0.764], ["Cd", "2a", 0, 0.4831, 0.5108], ["Cd", "2a", 0, 0.7498, 0.7601], ["Si", "2a", 0, -0.0003, 0.4746], ["Si", "2a", 0, 0.5002, 0.0406], ["Si", "4b", 0.2232, 0.5308, 0.2517], ["Si", "4b", 0.2231, 0.9683, 0.2643], ["O", "2a", 0, 0.1771, 0.564], ["O", "2a", 0, 0.3213, 0.9558], ["O", "2a", 0, 0.6931, 0.9757], ["O", "2a", 0, 0.8036, 0.5385], ["O", "4b", 0.1253, 0.0266, 0.3817], ["O", "4b", 0.1241, 0.4743, 0.1366], ["O", "4b", 0.1359, 0.5229, 0.6992], ["O", "4b", 0.1359, 0.9777, 0.8138], ["O", "4b", 0.1722, 0.0462, 0.1332], ["O", "4b", 0.1759, 0.4497, 0.3856], ["O", "4b", 0.2202, 0.7487, 0.2624]], "relaxed_in": "r²SCAN", "starting_structure": "a calculated one from the Materials Project"}, "ground_state": {"method": "r²SCAN", "program": "dft", "energy_above_hull_meV_per_atom": 9, "magnetic_order": "none"}, "notes_on_the_results": {"notes": ["The valence band comes within 0.02 eV of its top at Γ too."]}, "run_times": {"this_property": ["r²SCAN single point with band energies, 5 runs (66 atoms, 3×3×3 k-mesh): from 36 s (bands at 20 k-points) to 5.7 min (bands at 320 k-points) on 16 vCPUs (AMD EPYC), summing to 17 min.", "BoltzTraP2, band interpolation and Boltzmann transport (66 atoms, 13 bands, 276 irreducible k-points): 4 s on 4 vCPUs (AMD EPYC).", "Together these used 4.5 vCPU-hours."]}}